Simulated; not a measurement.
{"formula": "Zr4MoCu3", "space_group": "P4/mmm", "property": "magnetic ground state among collinear orders", "method": {"name": "r²SCAN", "program": "dft", "known_error": "On metals with no moment on V to Ni or in an f shell in our tests, it told rightly whether a magnet has a net moment or is an antiferromagnet in 4 of 7, gave moments to 7 of 18 that have no magnetic order, and made weak magnets' moments several times too large. Its competing phases and elements may have used any of our builds. Put on one zero, their energies agreed within 0.13 meV per atom in nine of ten, but about one magnetic run in fifty ended in another state."}, "notes": ["The moments are spins alone, and a site's is that within a sphere whose radius is about 0.4 of its atom's shortest bond.", "A label such as Zr1 counts that element's sites, in the structure's order.", "r²SCAN can give a metal moments that are too large, or that the real one lacks, and can choose the wrong order."], "caution": "Some of these results are doubtful; see the notes after them.", "structure": {"cell": {"a": 3.312, "c": 12.925}, "sites": [["Zr", "2g", 0, 0, 0.1243], ["Zr", "2g", 0, 0, 0.3758], ["Mo", "1c", 0.5, 0.5, 0], ["Cu", "1d", 0.5, 0.5, 0.5], ["Cu", "2h", 0.5, 0.5, 0.2491]], "relaxed_in": "r²SCAN", "starting_structure": "a calculated one from the Alexandria database"}, "values": {"magnetic_order": "antiferromagnetic", "kind_of_order_is_decided_in_this_method": true, "net_moment_μB_per_formula_unit": 0.0, "site_moments_μB": {"Zr1": [0.04, -0.04], "Zr2": [0.43, -0.43], "Cu1": [0.1, -0.1], "Cu2": [0.07, -0.07]}, "list_of_orders": [{"order": "the ground state's order (spins opposed in none of the Zr2–Zr2 pairs at 3.22 Å, none at 3.31 Å and all at 9.74 Å)", "energy_meV_per_magnetic_atom": -4.3}, {"order": "parallel spins", "energy_meV_per_magnetic_atom": 0}, {"order": "spins opposed in none of the Zr2–Zr2 pairs at 3.22 Å, 1/4 at 3.31 Å and none at 9.74 Å", "energy_meV_per_magnetic_atom": 20}, {"order": "spins opposed in all of the Zr2–Zr2 pairs at 3.22 Å, none at 3.31 Å and all at 9.74 Å", "energy_meV_per_magnetic_atom": 22}]}, "ground_state": {"method": "r²SCAN", "program": "dft", "energy_above_hull_meV_per_atom": 55}, "notes_on_the_results": {"notes": ["By their coarse meshes of k-points, the list's energies can be several meV off.", "Spins are parallel out to 9.37 Å, and opposed in all of the Zr2–Zr2 pairs at 9.71 Å and in none at 9.90 Å. The spins form (001) layers 3.2 to 9.7 Å apart, two up and two down.", "This is the lowest state found from 14 collinear starts. The list's distances and energies, per magnetic atom, are from rougher runs with fewer k-points, on the structure relaxed from parallel spins. With the two compared states relaxed and with the full k-points, this state lies 4.8 meV per magnetic atom below parallel spins. The list leaves out further states, from +30 up. The atoms that count as magnetic here are half of the Zr."]}}